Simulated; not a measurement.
{"formula": "NiPdGe", "space_group": "P4/nmm", "property": "Seebeck coefficient against doping and temperature", "of": {"carriers": "holes"}, "method": {"name": "Boltzmann equation at a constant relaxation time, on r²SCAN's bands with spin–orbit coupling", "program": "The DFT code and BoltzTraP2 26.3.1", "known_error": "In our tests on six undoped semimetals at 300 K, it had the wrong sign in four, and missed the measured coefficients by 9 to 177 μV/K. In later tests with the DFT code on ScAs and WSi₂, whose bands overlap by over 1 eV, it had the right signs, and missed their small coefficients by up to 7 μV/K. Our only test on a doped crystal whose bands overlap by over 0.1 eV in r²SCAN was Cu₃SbSe₄, which is really a semiconductor, and there it missed measured coefficients by up to 340 μV/K."}, "notes": ["Each mass is that of one parabolic band with as many holes and the same conductivity or Seebeck coefficient. Those are of the holes alone, and count the undoped crystal's own among them.", "The values without an axis are for grains of all orientations side by side.", "While one sign of carrier conducts, the coefficient depends on how the relaxation time changes with energy, and not on its length. The second set of values has scattering in proportion to the density of states, which in doped crystals missed measurements by more, nearly always falling short, and sometimes had the wrong sign. Among undoped semimetals it had the measured sign in CoSi, NbP, NbAs, TaAs and ScAs, but on r²SCAN's bands not in Fe₂VAl.", "Doping only moves the Fermi level in the static crystal's bands, which is crude at 10²¹ per cm³. Phonon drag and polarons are left out, and whether the crystal can be so doped or so heated isn't calculated."], "caution": "Some of these results are doubtful; see the notes after them.", "values": {"seebeck_coefficient_microvolt_per_K": null}, "structure": {"origin_choice": 2, "cell": {"a": 3.609, "c": 6.214}, "sites": [["Ni", "2a", 0.75, 0.25, 0], ["Pd", "2c", 0.25, 0.25, 0.3604], ["Ge", "2c", 0.25, 0.25, 0.7561]], "relaxed_in": "r²SCAN", "starting_structure": "a calculated one from the Materials Project"}, "ground_state": {"method": "r²SCAN", "program": "dft", "energy_above_hull_meV_per_atom": 0, "magnetic_order": "none"}, "notes_on_the_results": {"notes": ["The interpolation misses further points by about 12 meV, which is more than our check allows. So the figures are only a guide, and aren't counted as this crystal's values.", "The undoped crystal's own electrons and holes change the coefficient by 10 μV/K or more up to 10²¹ per cm³ at 300 K, up to 10²¹ at 600 K and up to 10²¹ at 900 K, and the second set's often at heavier doping and lower temperature too. Those values, of which some even have their sign reversed, hang on the overlap, and on giving electrons and holes the same relaxation time.", "The bands have an overlap of 1.71 eV, against an overlap of 1.87 eV without spin–orbit coupling. A narrow gap or an overlap can change much with the method, and these results with it.", "Within 0.3 eV of their top, the valence bands have maxima at Z (one valley). Valleys with a barrier of under 15 meV between them count as one.", "BoltzTraP2 interpolated the bands from 829 k-points that symmetry leaves distinct, and misses further points in and around the overlap by about 12 meV.", "If the real crystal has a gap, even HSE06 may leave it too narrow or closed, since the structure was relaxed without one, which can move the bonds that set it.", "The undoped values hang on the overlap, and the coefficient above all on the assumption that electrons and holes have the same relaxation time.", "No doping that was calculated gives the coefficient the carriers' own sign, so they have no power factor.", "The remaining notes are on the crystal's structure and ground state.", "Learned potentials relaxed some other structures of this formula and put them higher, and DFT didn't calculate them, so one may still be lower."]}, "run_times": {"this_property": ["r²SCAN+SOC single point with band energies, 4 runs (6 atoms, 640 k-points): from 14 s (bands at 60 k-points) to 26 s (bands at 277 k-points) on 16 vCPUs (AMD EPYC), summing to 83 s.", "BoltzTraP2, band interpolation and Boltzmann transport (6 atoms, 9 bands, 829 irreducible k-points): 44 s on 4 vCPUs (Intel Xeon).", "BoltzTraP2, band interpolation and search for valleys (6 atoms, 9 bands, 829 irreducible k-points): 37 s on 4 vCPUs (Intel Xeon).", "Together these used 28 vCPU-minutes."]}}